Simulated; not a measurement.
{"formula": "SrZn2AlGe", "space_group": "Imm2", "property": "surface energy and work function", "of": {"face": "(0 0 1)", "terminations": ["half a plane of Sr, with Ge at 1.23 Å beneath it as cut", "half a plane of Sr, with Zn at 1.33 Å beneath it as cut"]}, "method": {"name": "r²SCAN on a slab", "program": "dft", "known_error": "In our r²SCAN tests, work functions were 0.2 eV too low on average and up to 0.7 (37 faces of 16 crystals), and five elements' mean surface energies within 21% of measurement; compounds' are untested."}, "notes": ["The surface stress is rough: in our test on one face of a metal, it went from 0.8 to 1.9 N/m with the mesh and the thickness.", "The cut leaves half of one plane on each side, and a face that ends in a whole plane can have very different values.", "The cut breaks 22.2 Sr–Zn (3.28 to 3.50 Å), 11.1 Sr–Al (3.48 to 3.53 Å), 11.1 Sr–Ge (3.24 Å) and 5.6 Zn–Ge (2.55 Å) bonds per nm², for the two new faces together.", "The slab's two sides differ, so its energy and stress are their means, and any pair of numbers is in the order of the terminations.", "The slab is bare and stoichiometric. A learned potential (PET-OMat) chose its cut and starting positions, from which r²SCAN relaxed it, with its middle held. A reconstruction may have been missed, and no other thickness was tried."], "structure": {"cell": {"a": 4.198, "b": 4.29, "c": 11.145}, "sites": [["Sr", "2a", 0, 0, 0], ["Zn", "2a", 0, 0, 0.3808], ["Zn", "2b", 0, 0.5, 0.7517], ["Al", "2b", 0, 0.5, 0.2513], ["Ge", "2a", 0, 0, 0.61]], "relaxed_in": "r²SCAN", "starting_structure": "a calculated one from the Alexandria database", "slab": {"atoms": 30, "thickness_A": 16.7, "surface_cell": {"a": 6.0, "b": 6.0, "gamma": 88.8}}}, "values": {"mean_surface_energy_J_per_m2": 1.18, "work_function_eV": [2.38, 2.28], "mean_tensile_surface_stress_averaged_over_directions_N_per_m": 1.0, "outer_atoms_move_out_from_slab_middle_A": [{"Sr": -0.15}, {"Sr": -0.15}]}, "ground_state": {"method": "r²SCAN", "program": "dft", "energy_above_hull_meV_per_atom": 11, "magnetic_order": "none"}, "notes_on_the_results": {"notes": ["Another cut of this face gives 1.07 J/m², as the mean of its two sides."]}, "run_times": {"this_property": ["The learned potential PET-OMat, first guess at the structure, which DFT may not use (5 atoms): 9 s on 4 vCPUs (AMD EPYC).", "The learned potential PET-OMat, screening and relaxations of candidate slabs, 3 runs (at most 112 atoms): from 21 s (1 face) to 2.0 min (12 faces) on 16 vCPUs, summing to 3.1 min.", "r²SCAN relaxation in a fixed cell, 5 runs (cell with vacuum): from 27 s (15 atoms, 81 k-points, 5 steps) to 1.8 min (30 atoms, 36 k-points, 8 steps) on 16 vCPUs, summing to 5.4 min.", "r²SCAN single point, 8 runs: from 21 s (15 atoms, 169 k-points, cell with vacuum) to 1.9 min (40 atoms, 63 k-points, cell with vacuum) on 16 vCPUs (AMD EPYC), summing to 7.3 min.", "r²SCAN single point, 2 runs (5 atoms): 55 s (2,025 k-points) and 55 s (2,028 k-points) on 4 vCPUs (AMD EPYC).", "Together these used 4.3 vCPU-hours.", "These runs were for 5 cuts of its faces together."]}}